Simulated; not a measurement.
{"formula": "AuGa2", "space_group": "Fm-3m", "property": "the elastic constants, and the bulk, shear and Young's moduli", "method": {"name": "small strains, starting from the crystal as relaxed in BEEF-vdW", "program": "VASP 6.6.1", "run_in": "BEEF-vdW", "as_run": ["VASP strained the relaxed crystal, in BEEF-vdW."], "in_general": "The cell is strained slightly along each independent direction, its atoms are relaxed, and the elastic constants are read from the stresses, in the ground state's own method and magnetic order. The moduli are Hill's means for a dense polycrystal at 0 K. They say how a perfect crystal gives at first, and nothing of when it yields or breaks. Our DFT code, VASP or ABINIT gives the forces and stresses, and our own scripts fit the constants to them. Outside our DFT code they also relax the atoms, and they correct VASP's stress for its cutoff."}, "notes": ["VASP strained the relaxed crystal, in BEEF-vdW."], "structure": {"cell": {"a": 6.325}, "sites": [["Au", "4a", 0, 0, 0], ["Ga", "8c", 0.25, 0.25, 0.25]], "relaxed_in": "BEEF-vdW", "starting_structure": "a measured one from the Crystallography Open Database"}, "values": {"bulk_modulus_in_GPa": 51, "shear_modulus_in_GPa": 14, "Young's_modulus_in_GPa": 37}, "notes_on_the_results": {"notes": ["Elastic constants in GPa (atoms relaxed under strains of about 2%): C₁₁ = 63.1, C₁₂ = 45.7, C₄₄ = 18.2.", "A polycrystal, by Hill's mean: bulk modulus 51.5 GPa, shear modulus 13.5 GPa, Young's modulus 37.4 GPa, Poisson's ratio 0.38."]}, "run_times": {"this_calculation": ["The learned potential PET-OMat, finite-difference Hessian to precondition DFT's relaxation, 2 runs (3 atoms): 11 to 12 s each on 4 vCPUs (AMD EPYC).", "VASP, BEEF-vdW relaxation in a fixed cell for the elastic constants, 2 runs (3 atoms, 17×17×17 k-mesh, 3 steps): 5.0 to 6.1 min each on 16 vCPUs (AMD EPYC).", "Together these used 3.0 vCPU-hours."]}}